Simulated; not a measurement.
{"material": "Nb₃Au₂ on GaP(001)", "family": "metallic compounds on III–V and II–VI semiconductors", "design": {"semiconductor": "GaP", "face": "(001)", "contact": "Nb3Au2"}, "name": "Nb₃Au₂ on GaP(001)", "semiconductor": "GaP", "semiconductor_face": "(001)", "contact": "Nb3Au2", "contact_structure": "relaxed from COD 1510447", "contact_space_group": "I4/mmm", "spin": "none, so any magnetic order is left out", "terminating_element": null, "segregated_element": null, "method": "Periodic cells of alternating semiconductor and contact, each with two interfaces and its own orientation of the contact, which takes the strain. The learned potential PET-MAD chose each cell's endings and arrangement. Our DFT code then relaxed all but the semiconductor's middle in r²SCAN (PAW, 480 eV). A barrier joins r²SCAN's Fermi level to the bulk's HSE06 band edges through the electrostatic potential in that middle, with spin–orbit coupling in the valence edge. It and the interface energy are means of the cell's two interfaces. The interface energy is against the bulk semiconductor and the strained contact, whose strain energy is the learned potential's, at the chemical potentials given, which are in the middle of any range that is left free, and against the pure element for any added atoms. That with no reservoir has each cell at the potentials that favour it least, of those that the two crystals allow. A relaxation has settled once its forces are under 0.12 eV/Å and the next step promises under 0.03 eV, or once they are under 0.35 eV/Å and two steps have gained under 0.03 eV.", "check_against_measurements": {"summary": "This method failed its comparison with measurements on such contacts. Against 47 published barriers of cleanly laid contacts on III–V crystals, nearly all pure metals and two on an antimony-covered face, it was 0.30 eV off (root mean square), and 0.19 eV too low on average. The difference between two contacts on one crystal was 0.22 eV off, which is worse than the 0.17 eV of predicting none, though the difference between two semiconductors under one metal did beat that. These compounds, the ordered alloys and interface energies are unchecked. So these values are this method's, and aren't known to be a real contact's.", "properties": {}}, "notes": ["every interface is clean and at 0 K; the search lets the outer 3 to 4 Å of each crystal mix, which for a reactive metal can take up most or all of the contact, as that may be only 11 Å thick", "the search is short and can miss the lowest arrangement, and the barriers have no image lowering or band bending", "the k-mesh is shifted to leave out the zone's centre, so states at a band's very edge aren't sampled; a negative barrier means that the Fermi level lies in the band, and its size is rough", "VASP supplied the band edges' small steps from the k-mesh to the true extrema, and the spin–orbit shift"], "caution": "Some of these results are doubtful; see the notes after them.", "electron_barrier_eV": 1.35, "hole_barrier_eV": 0.88, "hse06_band_gap_eV": 2.23, "interface_energy_J_per_m2": -0.33, "interface_energy_with_no_reservoir_J_per_m2": 0.31, "values_are": "means over the cells", "cells_without_a_result": 0, "barrier_standard_error_eV": 0.14, "barrier_standard_error_is": "from the 0.14 eV by which such a contact's cells usually scatter", "chemical_potentials_against_the_elements_eV": {"Ga": -0.53, "P": -0.53, "Nb": -0.16, "Au": -0.24}, "cells": [{"contact_face": "(001)", "contact_strains_percent": [1.3, 1.3], "area_angstrom2": 59.4, "formula": "Au20Ga36Nb40P42", "electron_barrier_eV": 1.35, "hole_barrier_eV": 0.88, "interface_energy_J_per_m2": -0.33, "k_mesh": [4, 4, 1], "largest_force_eV_per_angstrom": 0.018, "relaxation_settled": true, "thickest_mixed_layer_angstrom": 0.0, "contact_atoms": 60, "contact_atoms_over_3.6_angstrom_from_the_semiconductors": 40, "structure_from_the_learned_potential": {"lattice_angstrom": [[7.707, 0.0, 0.0], [0.0, 7.707, 0.0], [1.183, -0.417, 44.247]], "species": ["Nb", "Nb", "Nb", "Nb", "Nb", "Nb", "Nb", "Nb", "Nb", "Nb", "Nb", "Nb", "Nb", "Nb", "Nb", "P", "P", "P", "P", "P", "Ga", "Ga", "Ga", "Ga", "P", "P", "P", "P", "Ga", "Ga", "Ga", "Ga", "P", "P", "P", "P", "Ga", "Ga", "Ga", "Ga", "P", "P", "P", "P", "Ga", "Ga", "Ga", "Ga", "P", "P", "P", "P", "Ga", "Ga", "Ga", "Ga", "P", "P", "P", "P", "Ga", "Ga", "Ga", "Ga", "P", "P", "P", "P", "Ga", "Ga", "Ga", "Ga", "P", "P", "P", "P", "Ga", "Ga", "Ga", "Ga", "P", "P", "P", "P", "Ga", "Ga", "Ga", "Ga", "P", "P", "P", "P", "P", "Nb", "Nb", "Nb", "Nb", "Nb", "Nb", "Nb", "Nb", "Nb", "Nb", "Au", "Au", "Au", "Au", "Au", "Au", "Au", "Au", "Au", "Au", "Nb", "Nb", "Nb", "Nb", "Nb", "Nb", "Nb", "Nb", "Nb", "Nb", "Nb", "Nb", "Nb", "Nb", "Nb", "Au", "Au", "Au", "Au", "Au", "Au", "Au", "Au", "Au", "Au"], "cartesian_positions_angstrom": [[5.769, 0.026, -17.57], [4.223, 3.099, -17.561], [7.316, 4.655, -17.56], [2.685, 6.186, -17.558], [1.147, 1.571, -17.556], [5.007, 5.436, -16.102], [6.538, 2.33, -16.093], [0.353, 6.991, -16.073], [3.483, 0.775, -16.071], [1.918, 3.884, -16.03], [1.144, 1.587, -14.363], [7.308, 4.675, -14.343], [2.705, 6.183, -14.357], [4.239, 3.104, -14.33], [5.778, 0.037, -14.148], [5.022, 5.39, -13.543], [6.531, 2.39, -13.526], [0.457, 6.96, -13.495], [3.388, 0.812, -13.489], [1.92, 3.887, -13.35], [-0.005, 3.864, -11.679], [3.883, 3.827, -11.681], [4.447, 0.032, -11.452], [7.113, 7.683, -11.444], [3.833, 5.766, -10.285], [0.024, 1.941, -10.271], [7.646, 5.747, -10.2], [3.913, 1.956, -10.187], [1.907, 5.804, -8.887], [1.95, 1.903, -8.875], [5.736, 5.729, -8.828], [5.823, 1.982, -8.822], [1.927, 3.856, -7.529], [5.783, -0.001, -7.516], [1.926, 7.704, -7.498], [5.781, 3.856, -7.436], [3.834, 3.851, -6.12], [3.863, 0.003, -6.133], [0.022, 3.859, -6.12], [-0.006, -0.002, -6.131], [3.854, 5.781, -4.769], [3.854, 1.927, -4.769], [0.0, 5.781, -4.769], [0.0, 1.927, -4.769], [5.781, 1.927, -3.406], [5.781, 5.781, -3.406], [1.927, 1.927, -3.406], [1.927, 5.781, -3.406], [5.781, 3.854, -2.044], [5.781, 0.0, -2.044], [1.927, 3.854, -2.044], [1.927, 0.0, -2.044], [0.0, 0.0, -0.681], [0.0, 3.854, -0.681], [3.854, 0.0, -0.681], [3.854, 3.854, -0.681], [0.0, 1.927, 0.681], [0.0, 5.781, 0.681], [3.854, 1.927, 0.681], [3.854, 5.781, 0.681], [1.927, 5.781, 2.044], [1.927, 1.927, 2.044], [5.781, 5.781, 2.044], [5.781, 1.927, 2.044], [1.927, 0.0, 3.406], [1.927, 3.854, 3.406], [5.781, 0.0, 3.406], [5.781, 3.854, 3.406], [3.854, 3.854, 4.769], [3.854, 0.0, 4.769], [7.708, 3.854, 4.769], [7.708, 0.0, 4.769], [3.854, 5.78, 6.163], [3.853, 1.926, 6.093], [7.705, 5.78, 6.142], [7.708, 1.926, 6.146], [5.737, 1.966, 7.468], [1.971, 1.888, 7.471], [1.908, 5.774, 7.52], [5.799, 5.79, 7.525], [1.931, 3.805, 8.823], [5.774, 0.053, 8.827], [1.971, 7.695, 8.927], [5.735, 3.862, 8.927], [7.699, 0.604, 10.086], [0.008, 3.254, 10.087], [3.781, 3.809, 10.332], [3.92, 0.036, 10.336], [3.87, 5.777, 12.025], [0.801, 4.307, 12.133], [6.936, 7.244, 12.136], [2.362, 1.17, 12.18], [5.378, 2.672, 12.184], [0.019, 1.925, 12.818], [3.094, 3.458, 12.997], [4.648, 0.395, 13.007], [6.167, 5.0, 13.035], [1.57, 6.554, 13.037], [3.863, 5.77, 14.635], [0.754, 4.206, 14.669], [6.971, 7.336, 14.672], [2.304, 1.149, 14.704], [5.422, 2.683, 14.706], [3.09, 3.467, 16.093], [4.636, 0.358, 16.096], [0.011, 1.914, 16.106], [6.171, 5.018, 16.102], [1.558, 6.517, 16.103], [5.402, 2.687, 17.618], [0.776, 4.224, 17.616], [6.956, 7.308, 17.615], [3.866, 5.764, 17.615], [2.328, 1.137, 17.617], [0.012, 1.914, 19.13], [3.091, 3.455, 19.125], [1.556, 6.537, 19.125], [6.177, 4.999, 19.126], [4.641, 0.372, 19.125], [2.327, 1.148, 20.647], [5.408, 2.689, 20.647], [3.868, 5.772, 20.645], [0.785, 4.23, 20.647], [6.952, 7.315, 20.645], [0.013, 1.922, 22.162], [3.097, 3.461, 22.161], [1.556, 6.547, 22.16], [6.18, 5.002, 22.159], [4.638, 0.378, 22.16], [2.329, 1.15, 23.662], [5.406, 2.686, 23.665], [3.867, 5.768, 23.661], [0.791, 4.233, 23.664], [6.952, 7.313, 23.659], [0.016, 1.92, 25.167], [3.1, 3.458, 25.184], [1.56, 6.548, 25.173], [6.184, 4.996, 25.165], [4.639, 0.367, 25.172]]}, "structure_relaxed_in_r2scan": {"lattice_angstrom": [[7.707, 0.0, 0.0], [0.0, 7.707, 0.0], [1.175, -0.416, 44.227]], "species": ["Nb", "Nb", "Nb", "Nb", "Nb", "Nb", "Nb", "Nb", "Nb", "Nb", "Nb", "Nb", "Nb", "Nb", "Nb", "P", "P", "P", "P", "P", "Ga", "Ga", "Ga", "Ga", "P", "P", "P", "P", "Ga", "Ga", "Ga", "Ga", "P", "P", "P", "P", "Ga", "Ga", "Ga", "Ga", "P", "P", "P", "P", "Ga", "Ga", "Ga", "Ga", "P", "P", "P", "P", "Ga", "Ga", "Ga", "Ga", "P", "P", "P", "P", "Ga", "Ga", "Ga", "Ga", "P", "P", "P", "P", "Ga", "Ga", "Ga", "Ga", "P", "P", "P", "P", "Ga", "Ga", "Ga", "Ga", "P", "P", "P", "P", "Ga", "Ga", "Ga", "Ga", "P", "P", "P", "P", "P", "Nb", "Nb", "Nb", "Nb", "Nb", "Nb", "Nb", "Nb", "Nb", "Nb", "Au", "Au", "Au", "Au", "Au", "Au", "Au", "Au", "Au", "Au", "Nb", "Nb", "Nb", "Nb", "Nb", "Nb", "Nb", "Nb", "Nb", "Nb", "Nb", "Nb", "Nb", "Nb", "Nb", "Au", "Au", "Au", "Au", "Au", "Au", "Au", "Au", "Au", "Au"], "cartesian_positions_angstrom": [[5.775, 0.024, -17.572], [4.231, 3.103, -17.554], [7.318, 4.648, -17.556], [2.691, 6.179, -17.559], [1.15, 1.57, -17.559], [4.988, 5.435, -16.123], [6.562, 2.316, -16.119], [0.366, 6.973, -16.108], [3.478, 0.777, -16.105], [1.92, 3.874, -16.046], [1.136, 1.581, -14.377], [7.296, 4.668, -14.392], [2.712, 6.165, -14.376], [4.251, 3.081, -14.383], [5.777, 0.023, -14.297], [5.025, 5.383, -13.514], [6.525, 2.366, -13.508], [0.425, 6.949, -13.505], [3.421, 0.798, -13.5], [1.922, 3.874, -13.334], [-0.022, 3.913, -11.708], [3.881, 3.79, -11.705], [4.472, 0.03, -11.48], [7.086, 7.683, -11.477], [3.829, 5.754, -10.315], [0.026, 1.955, -10.311], [7.643, 5.762, -10.194], [3.916, 1.946, -10.188], [1.918, 5.804, -8.9], [1.935, 1.903, -8.895], [5.722, 5.722, -8.843], [5.838, 1.987, -8.841], [1.926, 3.855, -7.54], [5.781, 0.0, -7.532], [1.926, 7.706, -7.508], [5.78, 3.855, -7.44], [3.829, 3.849, -6.129], [3.862, 0.006, -6.144], [0.024, 3.86, -6.129], [-0.008, -0.006, -6.144], [3.854, 5.781, -4.769], [3.854, 1.927, -4.769], [0.0, 5.781, -4.769], [0.0, 1.927, -4.769], [5.781, 1.927, -3.406], [5.781, 5.781, -3.406], [1.927, 1.927, -3.406], [1.927, 5.781, -3.406], [5.781, 3.854, -2.044], [5.781, 0.0, -2.044], [1.927, 3.854, -2.044], [1.927, 0.0, -2.044], [0.0, 0.0, -0.681], [0.0, 3.854, -0.681], [3.854, 0.0, -0.681], [3.854, 3.854, -0.681], [0.0, 1.927, 0.681], [0.0, 5.781, 0.681], [3.854, 1.927, 0.681], [3.854, 5.781, 0.681], [1.927, 5.781, 2.044], [1.927, 1.927, 2.044], [5.781, 5.781, 2.044], [5.781, 1.927, 2.044], [1.927, 0.0, 3.406], [1.927, 3.854, 3.406], [5.781, 0.0, 3.406], [5.781, 3.854, 3.406], [3.854, 3.854, 4.769], [3.854, 0.0, 4.769], [7.708, 3.854, 4.769], [7.708, 0.0, 4.769], [3.855, 5.78, 6.163], [3.855, 1.927, 6.097], [7.708, 5.781, 6.135], [7.709, 1.926, 6.152], [5.738, 1.98, 7.482], [1.972, 1.874, 7.481], [1.906, 5.799, 7.523], [5.804, 5.761, 7.525], [1.878, 3.813, 8.799], [5.832, 0.041, 8.801], [2.017, 7.694, 8.968], [5.694, 3.865, 8.971], [7.729, 0.611, 10.122], [-0.016, 3.242, 10.124], [3.672, 3.791, 10.35], [4.036, 0.057, 10.351], [3.865, 5.781, 12.021], [0.818, 4.279, 12.144], [6.909, 7.282, 12.144], [2.344, 1.182, 12.168], [5.386, 2.67, 12.171], [0.013, 1.927, 12.949], [3.086, 3.46, 13.012], [4.646, 0.397, 13.017], [6.165, 4.985, 13.009], [1.564, 6.578, 13.01], [3.862, 5.772, 14.651], [0.745, 4.211, 14.689], [6.982, 7.331, 14.69], [2.314, 1.158, 14.705], [5.417, 2.677, 14.707], [3.086, 3.469, 16.089], [4.641, 0.364, 16.092], [0.011, 1.916, 16.118], [6.165, 5.012, 16.097], [1.561, 6.53, 16.099], [5.395, 2.691, 17.623], [0.774, 4.234, 17.615], [6.953, 7.306, 17.616], [3.864, 5.77, 17.61], [2.333, 1.143, 17.626], [0.009, 1.918, 19.104], [3.087, 3.462, 19.105], [1.555, 6.539, 19.107], [6.174, 4.998, 19.107], [4.643, 0.373, 19.105], [2.324, 1.148, 20.633], [5.406, 2.687, 20.629], [3.866, 5.769, 20.63], [0.781, 4.23, 20.627], [6.949, 7.313, 20.628], [0.013, 1.918, 22.132], [3.095, 3.458, 22.137], [1.558, 6.549, 22.134], [6.179, 5.0, 22.132], [4.632, 0.372, 22.135], [2.325, 1.155, 23.636], [5.402, 2.682, 23.632], [3.866, 5.762, 23.634], [0.79, 4.238, 23.63], [6.949, 7.314, 23.632], [0.009, 1.93, 25.145], [3.096, 3.459, 25.173], [1.56, 6.551, 25.15], [6.184, 4.991, 25.144], [4.631, 0.365, 25.152]]}}], "notes_on_the_results": {"notes": ["in cell 1 the two interfaces together are rich in the semiconductor's anions, as the search could choose among a face's endings and add atoms; a real contact with fewer to draw on could have another barrier", "a negative interface energy may mean that the two crystals gain by reacting, or may come from where a free chemical potential was put in its range. The barrier is that of the arrangements found, and another search could give a different one", "the search could add or remove atoms at the chemical potentials given, as if from a reservoir, and the interface energy includes what that gained; had the two crystals been their only source, with pure elements left over, the same cells would give 0.31 J/m², or less if those elements reacted in turn"]}, "run_times": ["structure search with the learned potential PET-MAD (138 atoms): 558 s on 16 vCPUs (AMD EPYC).", "r²SCAN relaxation in our DFT code (138 atoms): 233 s on 16 vCPUs (AMD EPYC).", "r²SCAN single point in our DFT code (138 atoms): 755 s on 16 vCPUs (AMD EPYC)."]}